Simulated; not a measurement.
{"material": "amorphous MgO on GaAs", "family": "amorphous insulators on silicon, germanium and other cubic channels", "design": {"channel": "GaAs", "host": "Mg", "guest": null, "share": 0.4, "nitrogen": 0}, "what": "one periodic stack of amorphous MgO and GaAs(001), with two interfaces", "formula": "Ga48Mg83As40O95", "method": "A stack is periodic, with two abrupt interfaces on GaAs(001), and has no native oxide, interlayer, hydrogen or fixed charge. Both of the channel's faces end in Ga. The insulator has just enough extra anions to take the electrons of the faces' cut bonds. The insulator was melted and quenched between the faces by the learned potential PET-MAD, with every mass set to 25 u, under restraints that keep the channel whole, its back bonds free of anions, the anions apart and the film unpolarised. Then r²SCAN relaxed it for up to about eight steps at one k-point, with the channel's inner planes held, and lined up the two sides by the potentials at their atoms. The insulator's edges are medians over 6 cells of the glass alone, which PET-MAD quenched and r²SCAN relaxed. They are from PBE0 with 1/ε∞ of exact exchange, in one snapshot of PET-MAD's zero-point and 300 K vibrations. The channel's edges are HSE06's at r²SCAN's lattice, with the valence edge raised as spin–orbit coupling raises r²SCAN's. The code is our DFT code, but for the channel's lattice and spin–orbit shift and the glass's ε∞, which are VASP's.", "check_against_measurements": {"summary": "This method failed its check, against internal photoemission from one group on 12 channels and photoemission from seven groups on silicon. Between channels, a change in the insulator's conduction edge over the channel's valence edge was 0.68 eV off (root mean square), where 0.5 was allowed and predicting no change gives 0.70. A change of insulator was 0.69 eV off for electrons, against 0.64, and 0.87 for holes, against 0.92. Without silica, both were about twice as far off as predicting no change. Against internal photoemission, the conduction edges of insulators other than silica lay 0.5 eV too low on silicon, on average, and 0.5 eV too high on germanium. Barriers for holes were 0.7 eV too high on average, and Al₂O₃'s and HfO₂'s on silicon 0.9 to 2.3 eV too high. Nine of the alloy channels weren't compared, SiGe among them. The channel's gap, which the barrier for electrons subtracts, is unchecked, as are the density, the permittivity and the bonds.", "properties": {}}, "caveats": ["The potential feels no long-range field, and it sets where the ions near the interface end up, and so the interface's dipole. Melting eight pairs again in r²SCAN moved their mean barriers by up to 0.7 eV, and the standard errors leave that out.", "A stack has a gap if r²SCAN gives it over 0.3 eV at its one k-point. The others are averaged in, and the mean is unsound if they are the majority.", "By our own rule, a cell is partly crystallised if its cations' strongest Bragg peak is over half a perfect crystal's. Glassy ones have 0.15 to 0.4 of it, and some lie between.", "The hybrid's gaps of these glasses can miss those of real films by about 2 eV either way. Silica's is 9.9 eV against a measured 8.9 (Afanas'ev and Stesmans, 2000)."], "this_stack": {"electron_barrier_ev": 1.821, "hole_barrier_ev": 2.607, "r2scan_gap_at_one_k_point_ev": 1.78}, "mean_of_all_stacks": {"electron_barrier_ev": 1.651, "hole_barrier_ev": 2.778, "percent_with_a_gap": 100.0}, "partly_crystallised": false, "strongest_bragg_peak_of_the_cations": 0.216, "mean_atom_of_the_channel_faces": {"bonds_to_insulator_anions": 2.0, "bonds_to_insulator_cations": 0.5, "bonds_along_the_face": 0.0, "share_with_under_four_bonds": 0.062}, "largest_force_left_ev_angstrom": 0.056, "quench_ps": 13.8, "structure_from_learned_potential": {"lattice_angstrom": [[11.336, 0.0, 0.0], [0.0, 11.336, 0.0], [0.0, 0.0, 33.023]], "sites_fractional": [["Ga", 0.9716, 0.0091, 0.4192], ["Ga", 0.302, 0.2692, 0.436], ["Ga", 0.9939, 0.4748, 0.4265], ["Ga", 0.2134, 0.8047, 0.4414], ["Ga", 0.4883, 0.9878, 0.4294], ["Ga", 0.7643, 0.2692, 0.4312], ["Ga", 0.4856, 0.4932, 0.4217], ["Ga", 0.761, 0.7846, 0.428], ["As", 0.1389, 0.3626, 0.389], ["As", 0.3796, 0.126, 0.3877], ["As", 0.1163, 0.8861, 0.3833], ["As", 0.356, 0.6394, 0.3905], ["As", 0.6288, 0.377, 0.3861], ["As", 0.8602, 0.1414, 0.3811], ["As", 0.6181, 0.8765, 0.3834], ["As", 0.874, 0.6273, 0.3901], ["Ga", 0.0065, 0.2533, 0.3429], ["Ga", 0.2518, 0.0035, 0.3427], ["Ga", 0.9971, 0.7459, 0.3438], ["Ga", 0.2483, 0.4992, 0.3449], ["Ga", 0.5048, 0.2513, 0.3432], ["Ga", 0.7475, 0.0023, 0.3411], ["Ga", 0.4909, 0.7434, 0.343], ["Ga", 0.753, 0.5046, 0.344], ["As", 0.125, 0.125, 0.3004], ["As", 0.375, 0.375, 0.3004], ["As", 0.125, 0.625, 0.3004], ["As", 0.375, 0.875, 0.3004], ["As", 0.625, 0.125, 0.3004], ["As", 0.875, 0.375, 0.3004], ["As", 0.625, 0.625, 0.3004], ["As", 0.875, 0.875, 0.3004], ["Ga", 0.0, 0.0, 0.2575], ["Ga", 0.25, 0.25, 0.2575], ["Ga", 0.0, 0.5, 0.2575], ["Ga", 0.25, 0.75, 0.2575], ["Ga", 0.5, 0.0, 0.2575], ["Ga", 0.75, 0.25, 0.2575], ["Ga", 0.5, 0.5, 0.2575], ["Ga", 0.75, 0.75, 0.2575], ["As", 0.125, 0.375, 0.2146], ["As", 0.375, 0.125, 0.2146], ["As", 0.125, 0.875, 0.2146], ["As", 0.375, 0.625, 0.2146], ["As", 0.625, 0.375, 0.2146], ["As", 0.875, 0.125, 0.2146], ["As", 0.625, 0.875, 0.2146], ["As", 0.875, 0.625, 0.2146], ["Ga", 0.0, 0.25, 0.1716], ["Ga", 0.25, 0.0, 0.1716], ["Ga", 0.0, 0.75, 0.1716], ["Ga", 0.25, 0.5, 0.1716], ["Ga", 0.5, 0.25, 0.1716], ["Ga", 0.75, 0.0, 0.1716], ["Ga", 0.5, 0.75, 0.1716], ["Ga", 0.75, 0.5, 0.1716], ["As", 0.125, 0.125, 0.1287], ["As", 0.375, 0.375, 0.1287], ["As", 0.125, 0.625, 0.1287], ["As", 0.375, 0.875, 0.1287], ["As", 0.625, 0.125, 0.1287], ["As", 0.875, 0.375, 0.1287], ["As", 0.625, 0.625, 0.1287], ["As", 0.875, 0.875, 0.1287], ["Ga", 0.0023, 0.9975, 0.0864], ["Ga", 0.25, 0.2551, 0.0843], ["Ga", 0.0035, 0.5, 0.0847], ["Ga", 0.2568, 0.746, 0.085], ["Ga", 0.4951, 0.0077, 0.0828], ["Ga", 0.7476, 0.2534, 0.0858], ["Ga", 0.5045, 0.4981, 0.0867], ["Ga", 0.748, 0.7531, 0.0852], ["As", 0.1381, 0.3882, 0.0375], ["As", 0.3782, 0.1453, 0.0384], ["As", 0.1348, 0.8757, 0.0428], ["As", 0.3998, 0.6296, 0.042], ["As", 0.6302, 0.3854, 0.0403], ["As", 0.8818, 0.1337, 0.0465], ["As", 0.629, 0.8845, 0.038], ["As", 0.8798, 0.6305, 0.0436], ["Ga", 0.0247, 0.2381, 0.0022], ["Ga", 0.2364, 0.0248, 0.0004], ["Ga", 0.9855, 0.7784, 0.0024], ["Ga", 0.2926, 0.5009, 0.9959], ["Ga", 0.4909, 0.2946, 0.9924], ["Ga", 0.7736, 0.0056, 0.0004], ["Ga", 0.5504, 0.7285, 0.9941], ["Ga", 0.7545, 0.5182, 0.9975], ["O", 0.0602, 0.5618, 0.5504], ["Mg", 0.3017, 0.7324, 0.7369], ["O", 0.0987, 0.122, 0.7743], ["O", 0.4176, 0.423, 0.6266], ["Mg", 0.5294, 0.7425, 0.5958], ["O", 0.3487, 0.6734, 0.6024], ["Mg", 0.4559, 0.5421, 0.8426], ["Mg", 0.503, 0.2288, 0.7161], ["O", 0.2858, 0.0024, 0.7379], ["Mg", 0.9497, 0.4825, 0.6344], ["Mg", 0.4797, 0.5458, 0.6649], ["O", 0.6533, 0.7801, 0.4727], ["Mg", 0.3144, 0.4011, 0.7254], ["O", 0.4669, 0.795, 0.7315], ["Mg", 0.4354, 0.324, 0.9006], ["O", 0.2249, 0.0292, 0.5396], ["O", 0.82, 0.0756, 0.6497], ["Mg", 0.2796, 0.7581, 0.8463], ["Mg", 0.0803, 0.2793, 0.7945], ["Mg", 0.2816, 0.0886, 0.5935], ["O", 0.0541, 0.2907, 0.5225], ["O", 0.6426, 0.8559, 0.5592], ["Mg", 0.7951, 0.2291, 0.615], ["Mg", 0.3057, 0.7936, 0.9449], ["Mg", 0.4694, 0.4522, 0.5064], ["O", 0.7794, 0.5501, 0.8587], ["Mg", 0.0178, 0.3351, 0.7032], ["O", 0.1428, 0.8118, 0.5949], ["Mg", 0.4158, 0.5817, 0.9208], ["O", 0.34, 0.1751, 0.904], ["Mg", 0.3478, 0.0204, 0.4981], ["Mg", 0.0759, 0.7942, 0.8013], ["O", 0.5225, 0.9872, 0.893], ["O", 0.539, 0.5727, 0.4693], ["O", 0.2645, 0.995, 0.6422], ["Mg", 0.0899, 0.9429, 0.5647], ["Mg", 0.7674, 0.6787, 0.6464], ["Mg", 0.4447, 0.1028, 0.8542], ["Mg", 0.923, 0.3815, 0.9177], ["Mg", 0.8418, 0.9039, 0.6685], ["Mg", 0.892, 0.5178, 0.5542], ["O", 0.3619, 0.868, 0.4574], ["O", 0.5922, 0.4992, 0.708], ["O", 0.2639, 0.6084, 0.9547], ["O", 0.769, 0.0708, 0.9482], ["Mg", 0.5637, 0.8283, 0.6813], ["Mg", 0.5123, 0.2864, 0.605], ["O", 0.0657, 0.2669, 0.8547], ["Mg", 0.2133, 0.1668, 0.7266], ["O", 0.5515, 0.5693, 0.7948], ["Mg", 0.9784, 0.0383, 0.7457], ["O", 0.5195, 0.0191, 0.4834], ["O", 0.5578, 0.2204, 0.9487], ["O", 0.7502, 0.2045, 0.4813], ["O", 0.0293, 0.505, 0.8204], ["O", 0.4027, 0.3853, 0.4527], ["O", 0.3007, 0.15, 0.8248], ["Mg", 0.712, 0.9936, 0.7975], ["Mg", 0.1739, 0.5821, 0.6835], ["Mg", 0.6752, 0.358, 0.8587], ["Mg", 0.5088, 0.6261, 0.7409], ["Mg", 0.1437, 0.5388, 0.7782], ["O", 0.9496, 0.3353, 0.7603], ["Mg", 0.1662, 0.6428, 0.5881], ["Mg", 0.0884, 0.8877, 0.8788], ["Mg", 0.0159, 0.6555, 0.5021], ["O", 0.7973, 0.0257, 0.8498], ["O", 0.7787, 0.3882, 0.5402], ["Mg", 0.5381, 0.8123, 0.8945], ["O", 0.3271, 0.9559, 0.9616], ["O", 0.7773, 0.4376, 0.9497], ["O", 0.5267, 0.2615, 0.8519], ["Mg", 0.0617, 0.248, 0.5814], ["O", 0.4731, 0.7393, 0.9457], ["Mg", 0.1378, 0.4265, 0.862], ["O", 0.0382, 0.0469, 0.8937], ["O", 0.0678, 0.6124, 0.6369], ["Mg", 0.6683, 0.63, 0.5076], ["O", 0.8664, 0.8969, 0.445], ["Mg", 0.2242, 0.0278, 0.7946], ["O", 0.9732, 0.7074, 0.9525], ["Mg", 0.6952, 0.006, 0.8982], ["O", 0.0657, 0.6041, 0.7309], ["Mg", 0.9195, 0.1544, 0.8646], ["Mg", 0.9993, 0.0844, 0.6512], ["O", 0.0175, 0.0802, 0.5924], ["O", 0.3976, 0.4085, 0.965], ["O", 0.7359, 0.8147, 0.8002], ["O", 0.4891, 0.8913, 0.6299], ["Mg", 0.4617, 0.97, 0.748], ["O", 0.9809, 0.8626, 0.7578], ["Mg", 0.335, 0.2852, 0.5408], ["Mg", 0.8882, 0.3052, 0.5021], ["O", 0.1052, 0.1048, 0.9827], ["O", 0.1091, 0.7906, 0.483], ["Mg", 0.292, 0.8217, 0.6289], ["O", 0.289, 0.1935, 0.4862], ["Mg", 0.1117, 0.6378, 0.9287], ["Mg", 0.1883, 0.1525, 0.8757], ["O", 0.8704, 0.7187, 0.694], ["O", 0.7101, 0.894, 0.7045], ["O", 0.0752, 0.5291, 0.4692], ["Mg", 0.8124, 0.774, 0.9452], ["Mg", 0.8547, 0.0077, 0.5858], ["O", 0.4562, 0.1226, 0.6032], ["Mg", 0.0144, 0.7788, 0.6318], ["O", 0.8397, 0.6541, 0.5195], ["Mg", 0.4242, 0.0429, 0.6561], ["Mg", 0.6678, 0.2421, 0.5315], ["Mg", 0.5782, 0.221, 0.7982], ["Mg", 0.8083, 0.8062, 0.7457], ["O", 0.8058, 0.2786, 0.887], ["O", 0.5627, 0.5769, 0.5557], ["O", 0.5278, 0.0604, 0.7015], ["Mg", 0.1437, 0.4483, 0.5161], ["O", 0.0404, 0.0518, 0.467], ["O", 0.6651, 0.3415, 0.625], ["O", 0.687, 0.6518, 0.9683], ["O", 0.5933, 0.6777, 0.6478], ["O", 0.3197, 0.4327, 0.858], ["Mg", 0.6819, 0.4689, 0.584], ["O", 0.9234, 0.9049, 0.5425], ["Mg", 0.7086, 0.394, 0.6807], ["O", 0.3115, 0.4571, 0.5339], ["Mg", 0.5842, 0.0028, 0.5918], ["Mg", 0.7436, 0.2467, 0.9432], ["O", 0.2358, 0.2543, 0.5907], ["O", 0.5476, 0.0518, 0.7943], ["Mg", 0.4365, 0.0735, 0.9367], ["O", 0.4718, 0.3225, 0.766], ["O", 0.9425, 0.3229, 0.6121], ["Mg", 0.8728, 0.4435, 0.8006], ["Mg", 0.8243, 0.8507, 0.8502], ["Mg", 0.4023, 0.5268, 0.5795], ["O", 0.5457, 0.4815, 0.8933], ["O", 0.9371, 0.2485, 0.9557], ["O", 0.354, 0.5715, 0.7119], ["Mg", 0.0353, 0.7669, 0.7125], ["O", 0.428, 0.696, 0.8684], ["O", 0.1884, 0.9008, 0.83], ["Mg", 0.1297, 0.1461, 0.5029], ["Mg", 0.2747, 0.3289, 0.6447], ["Mg", 0.4883, 0.7356, 0.4559], ["Mg", 0.6236, 0.4362, 0.7629], ["O", 0.72, 0.3301, 0.7999], ["Mg", 0.8139, 0.778, 0.5612], ["Mg", 0.1881, 0.9452, 0.6911], ["O", 0.5112, 0.3148, 0.5437], ["O", 0.7172, 0.1143, 0.5716], ["O", 0.8096, 0.0743, 0.7541], ["Mg", 0.7043, 0.6425, 0.8104], ["O", 0.0367, 0.5048, 0.9027], ["O", 0.2254, 0.692, 0.7913], ["O", 0.7905, 0.5625, 0.7679], ["O", 0.2175, 0.3736, 0.7739], ["Mg", 0.3471, 0.314, 0.8116], ["O", 0.1948, 0.7692, 0.9008], ["O", 0.3441, 0.2476, 0.6936], ["O", 0.877, 0.4361, 0.6854], ["O", 0.0163, 0.9182, 0.6748], ["O", 0.9754, 0.7721, 0.8515], ["Mg", 0.7045, 0.075, 0.7032], ["Mg", 0.6516, 0.9278, 0.5054], ["Mg", 0.9499, 0.6018, 0.8612], ["O", 0.0623, 0.1629, 0.6967], ["Mg", 0.8981, 0.5644, 0.723], ["Mg", 0.9663, 0.067, 0.9469], ["O", 0.8462, 0.8244, 0.6168], ["O", 0.6783, 0.2552, 0.7153], ["O", 0.7187, 0.8219, 0.8984], ["O", 0.2074, 0.7729, 0.6886], ["Mg", 0.8062, 0.2457, 0.7556], ["O", 0.8827, 0.3733, 0.4473], ["Mg", 0.9789, 0.9051, 0.4889], ["O", 0.8152, 0.5669, 0.6045], ["O", 0.1688, 0.4085, 0.6827], ["O", 0.8878, 0.9006, 0.9802], ["Mg", 0.6931, 0.5507, 0.9126]]}, "structure_after_r2scan": {"lattice_angstrom": [[11.336, 0.0, 0.0], [0.0, 11.336, 0.0], [0.0, 0.0, 33.023]], "sites_fractional": [["Ga", 0.9663, 0.0038, 0.4199], ["Ga", 0.2967, 0.2623, 0.4379], ["Ga", 0.9885, 0.4662, 0.4277], ["Ga", 0.2066, 0.7986, 0.4418], ["Ga", 0.4857, 0.985, 0.4302], ["Ga", 0.7584, 0.2638, 0.4317], ["Ga", 0.4769, 0.4901, 0.4238], ["Ga", 0.7554, 0.7793, 0.4285], ["As", 0.1359, 0.3585, 0.3895], ["As", 0.377, 0.1236, 0.3884], ["As", 0.1124, 0.884, 0.3836], ["As", 0.3519, 0.6357, 0.39], ["As", 0.624, 0.3774, 0.3875], ["As", 0.858, 0.1387, 0.3815], ["As", 0.6154, 0.8748, 0.3836], ["As", 0.8716, 0.6231, 0.3912], ["Ga", 0.0043, 0.2508, 0.3432], ["Ga", 0.2497, 0.001, 0.3433], ["Ga", 0.9945, 0.743, 0.3444], ["Ga", 0.2447, 0.4955, 0.3449], ["Ga", 0.503, 0.25, 0.344], ["Ga", 0.7459, 0.0004, 0.3415], ["Ga", 0.4889, 0.7414, 0.3435], ["Ga", 0.7507, 0.5023, 0.3446], ["As", 0.125, 0.125, 0.3004], ["As", 0.375, 0.375, 0.3004], ["As", 0.125, 0.625, 0.3004], ["As", 0.375, 0.875, 0.3004], ["As", 0.625, 0.125, 0.3004], ["As", 0.875, 0.375, 0.3004], ["As", 0.625, 0.625, 0.3004], ["As", 0.875, 0.875, 0.3004], ["Ga", 0.0, 0.0, 0.2575], ["Ga", 0.25, 0.25, 0.2575], ["Ga", 0.0, 0.5, 0.2575], ["Ga", 0.25, 0.75, 0.2575], ["Ga", 0.5, 0.0, 0.2575], ["Ga", 0.75, 0.25, 0.2575], ["Ga", 0.5, 0.5, 0.2575], ["Ga", 0.75, 0.75, 0.2575], ["As", 0.125, 0.375, 0.2146], ["As", 0.375, 0.125, 0.2146], ["As", 0.125, 0.875, 0.2146], ["As", 0.375, 0.625, 0.2146], ["As", 0.625, 0.375, 0.2146], ["As", 0.875, 0.125, 0.2146], ["As", 0.625, 0.875, 0.2146], ["As", 0.875, 0.625, 0.2146], ["Ga", 0.0, 0.25, 0.1716], ["Ga", 0.25, 0.0, 0.1716], ["Ga", 0.0, 0.75, 0.1716], ["Ga", 0.25, 0.5, 0.1716], ["Ga", 0.5, 0.25, 0.1716], ["Ga", 0.75, 0.0, 0.1716], ["Ga", 0.5, 0.75, 0.1716], ["Ga", 0.75, 0.5, 0.1716], ["As", 0.125, 0.125, 0.1287], ["As", 0.375, 0.375, 0.1287], ["As", 0.125, 0.625, 0.1287], ["As", 0.375, 0.875, 0.1287], ["As", 0.625, 0.125, 0.1287], ["As", 0.875, 0.375, 0.1287], ["As", 0.625, 0.625, 0.1287], ["As", 0.875, 0.875, 0.1287], ["Ga", 0.0021, 0.9964, 0.0866], ["Ga", 0.2496, 0.2538, 0.0847], ["Ga", 0.0036, 0.4985, 0.0852], ["Ga", 0.2569, 0.745, 0.0853], ["Ga", 0.4952, 0.0055, 0.083], ["Ga", 0.7474, 0.2523, 0.0861], ["Ga", 0.5049, 0.4968, 0.0869], ["Ga", 0.7477, 0.7516, 0.0853], ["As", 0.1336, 0.383, 0.0385], ["As", 0.3763, 0.1404, 0.0397], ["As", 0.1316, 0.8713, 0.0437], ["As", 0.3956, 0.6263, 0.043], ["As", 0.6277, 0.3796, 0.0411], ["As", 0.8783, 0.129, 0.0471], ["As", 0.6253, 0.8784, 0.0386], ["As", 0.8771, 0.625, 0.0445], ["Ga", 0.0217, 0.231, 0.0029], ["Ga", 0.234, 0.0185, 0.002], ["Ga", 0.9823, 0.7725, 0.0036], ["Ga", 0.2864, 0.4944, 0.9984], ["Ga", 0.4859, 0.2876, 0.9939], ["Ga", 0.7693, 0.9987, 0.0016], ["Ga", 0.5457, 0.7194, 0.9952], ["Ga", 0.7521, 0.51, 0.9985], ["O", 0.0464, 0.5474, 0.5509], ["Mg", 0.2867, 0.7176, 0.7381], ["O", 0.0829, 0.109, 0.7785], ["O", 0.4055, 0.4055, 0.629], ["Mg", 0.5186, 0.7265, 0.5981], ["O", 0.3376, 0.6581, 0.6045], ["Mg", 0.4445, 0.5282, 0.8448], ["Mg", 0.4868, 0.2059, 0.7176], ["O", 0.2699, 0.9856, 0.7405], ["Mg", 0.9368, 0.4594, 0.6355], ["Mg", 0.466, 0.5301, 0.667], ["O", 0.6457, 0.7752, 0.4723], ["Mg", 0.2977, 0.3832, 0.7268], ["O", 0.4534, 0.7778, 0.7332], ["Mg", 0.4284, 0.3113, 0.9012], ["O", 0.2172, 0.0138, 0.5408], ["O", 0.8024, 0.0544, 0.6516], ["Mg", 0.2698, 0.7444, 0.8483], ["Mg", 0.0632, 0.2691, 0.7965], ["Mg", 0.2741, 0.0717, 0.5949], ["O", 0.0442, 0.2757, 0.5257], ["O", 0.6317, 0.8368, 0.558], ["Mg", 0.7821, 0.2084, 0.6178], ["Mg", 0.2988, 0.7833, 0.9473], ["Mg", 0.4598, 0.4441, 0.5086], ["O", 0.7674, 0.5344, 0.8595], ["Mg", 0.0021, 0.3129, 0.7017], ["O", 0.1254, 0.7909, 0.5966], ["Mg", 0.4085, 0.5694, 0.9239], ["O", 0.332, 0.1644, 0.9068], ["Mg", 0.3403, 0.0094, 0.4985], ["Mg", 0.0638, 0.7772, 0.8033], ["O", 0.5152, 0.9755, 0.8954], ["O", 0.5245, 0.5703, 0.4717], ["O", 0.2588, 0.9737, 0.6426], ["Mg", 0.0807, 0.9253, 0.5666], ["Mg", 0.7565, 0.6592, 0.646], ["Mg", 0.4371, 0.0874, 0.8559], ["Mg", 0.9171, 0.3672, 0.9175], ["Mg", 0.83, 0.8816, 0.6712], ["Mg", 0.8777, 0.5076, 0.5534], ["O", 0.3538, 0.8628, 0.4581], ["O", 0.577, 0.4827, 0.7105], ["O", 0.2552, 0.5993, 0.9571], ["O", 0.7624, 0.0619, 0.9495], ["Mg", 0.5567, 0.8102, 0.6838], ["Mg", 0.5012, 0.2698, 0.6069], ["O", 0.0565, 0.2545, 0.8575], ["Mg", 0.199, 0.1509, 0.7303], ["O", 0.5412, 0.5497, 0.7964], ["Mg", 0.9651, 0.0226, 0.7487], ["O", 0.5135, 0.0115, 0.4844], ["O", 0.5514, 0.2111, 0.9507], ["O", 0.7408, 0.1941, 0.4809], ["O", 0.0181, 0.4891, 0.8214], ["O", 0.3981, 0.3781, 0.454], ["O", 0.291, 0.1321, 0.8276], ["Mg", 0.7024, 0.9762, 0.7986], ["Mg", 0.1618, 0.563, 0.6848], ["Mg", 0.6694, 0.346, 0.8587], ["Mg", 0.4945, 0.6105, 0.7432], ["Mg", 0.1335, 0.5245, 0.7796], ["O", 0.936, 0.3252, 0.7603], ["Mg", 0.1532, 0.6234, 0.5892], ["Mg", 0.0773, 0.8731, 0.8808], ["Mg", 0.0072, 0.6438, 0.5024], ["O", 0.7894, 0.0117, 0.8514], ["O", 0.7743, 0.3677, 0.5428], ["Mg", 0.5303, 0.8006, 0.8961], ["O", 0.3255, 0.9449, 0.9646], ["O", 0.7721, 0.427, 0.9509], ["O", 0.5214, 0.246, 0.8537], ["Mg", 0.0511, 0.228, 0.5845], ["O", 0.4664, 0.7279, 0.9474], ["Mg", 0.129, 0.414, 0.8632], ["O", 0.0302, 0.033, 0.8959], ["O", 0.058, 0.5878, 0.6377], ["Mg", 0.6528, 0.6293, 0.5097], ["O", 0.8606, 0.8919, 0.445], ["Mg", 0.2095, 0.0128, 0.7974], ["O", 0.9669, 0.6986, 0.9544], ["Mg", 0.688, 0.9948, 0.8999], ["O", 0.059, 0.5926, 0.7323], ["Mg", 0.9111, 0.1391, 0.8661], ["Mg", 0.9811, 0.0713, 0.6531], ["O", 0.0073, 0.0602, 0.5944], ["O", 0.3936, 0.4039, 0.9684], ["O", 0.7201, 0.8005, 0.8042], ["O", 0.4929, 0.8755, 0.6315], ["Mg", 0.447, 0.952, 0.7504], ["O", 0.9671, 0.8452, 0.7602], ["Mg", 0.3264, 0.2725, 0.5428], ["Mg", 0.8807, 0.2894, 0.5031], ["O", 0.1026, 0.0979, 0.9844], ["O", 0.1003, 0.7787, 0.4825], ["Mg", 0.2702, 0.7999, 0.6317], ["O", 0.2814, 0.1843, 0.4878], ["Mg", 0.1035, 0.6268, 0.93], ["Mg", 0.1802, 0.1399, 0.8782], ["O", 0.868, 0.7019, 0.6909], ["O", 0.7021, 0.8707, 0.7093], ["O", 0.0703, 0.5165, 0.4706], ["Mg", 0.8059, 0.7647, 0.9476], ["Mg", 0.8458, 0.9879, 0.5879], ["O", 0.449, 0.1049, 0.6045], ["Mg", 0.998, 0.7551, 0.6344], ["O", 0.8271, 0.6423, 0.5194], ["Mg", 0.4192, 0.0184, 0.6563], ["Mg", 0.6588, 0.2261, 0.5322], ["Mg", 0.5685, 0.2025, 0.7998], ["Mg", 0.7977, 0.7696, 0.7503], ["O", 0.7974, 0.2649, 0.888], ["O", 0.5519, 0.5611, 0.5572], ["O", 0.515, 0.0388, 0.7037], ["Mg", 0.1327, 0.4333, 0.5179], ["O", 0.0356, 0.0426, 0.468], ["O", 0.6544, 0.3235, 0.6262], ["O", 0.6813, 0.6421, 0.9706], ["O", 0.583, 0.6578, 0.6495], ["O", 0.3102, 0.4167, 0.8596], ["Mg", 0.6707, 0.4493, 0.5846], ["O", 0.9145, 0.8904, 0.5425], ["Mg", 0.6925, 0.3775, 0.6822], ["O", 0.3002, 0.4437, 0.5362], ["Mg", 0.5784, 0.9847, 0.5929], ["Mg", 0.7355, 0.2372, 0.9443], ["O", 0.2263, 0.237, 0.5925], ["O", 0.5362, 0.0341, 0.7965], ["Mg", 0.4312, 0.0642, 0.9388], ["O", 0.4558, 0.2991, 0.768], ["O", 0.9394, 0.2877, 0.6227], ["Mg", 0.8606, 0.441, 0.7985], ["Mg", 0.8136, 0.8364, 0.8524], ["Mg", 0.3918, 0.5109, 0.582], ["O", 0.5354, 0.4688, 0.8955], ["O", 0.933, 0.2386, 0.9568], ["O", 0.3393, 0.5544, 0.714], ["Mg", 0.0255, 0.7559, 0.7141], ["O", 0.4194, 0.6832, 0.8702], ["O", 0.1752, 0.8842, 0.832], ["Mg", 0.1232, 0.1338, 0.5051], ["Mg", 0.2625, 0.31, 0.6469], ["Mg", 0.4798, 0.7335, 0.4563], ["Mg", 0.5928, 0.4103, 0.7637], ["O", 0.7071, 0.3246, 0.7993], ["Mg", 0.8039, 0.7664, 0.5609], ["Mg", 0.1739, 0.9355, 0.6914], ["O", 0.5031, 0.3026, 0.5456], ["O", 0.7088, 0.0946, 0.5715], ["O", 0.7971, 0.0637, 0.7565], ["Mg", 0.6907, 0.6289, 0.8126], ["O", 0.0289, 0.4936, 0.9039], ["O", 0.2163, 0.6757, 0.7936], ["O", 0.7983, 0.5827, 0.7692], ["O", 0.2048, 0.3582, 0.7764], ["Mg", 0.333, 0.2963, 0.8132], ["O", 0.1877, 0.7591, 0.9033], ["O", 0.3289, 0.2292, 0.6962], ["O", 0.86, 0.4216, 0.6869], ["O", 0.004, 0.9024, 0.6756], ["O", 0.9644, 0.7563, 0.8542], ["Mg", 0.6919, 0.0539, 0.706], ["Mg", 0.6465, 0.9209, 0.5062], ["Mg", 0.9388, 0.5861, 0.8622], ["O", 0.0508, 0.1387, 0.6998], ["Mg", 0.8942, 0.5516, 0.7218], ["Mg", 0.9618, 0.0572, 0.9491], ["O", 0.8318, 0.8087, 0.617], ["O", 0.6608, 0.2386, 0.7171], ["O", 0.7105, 0.8112, 0.9015], ["O", 0.1952, 0.7594, 0.6892], ["Mg", 0.7928, 0.2345, 0.7561], ["O", 0.8783, 0.3641, 0.4489], ["Mg", 0.9723, 0.8957, 0.4892], ["O", 0.8055, 0.5449, 0.6052], ["O", 0.1552, 0.3891, 0.6849], ["O", 0.8842, 0.8937, 0.9822], ["Mg", 0.6841, 0.5367, 0.914]]}, "definitions": "The barrier for holes is the channel's valence edge less the insulator's, and that for electrons is the insulator's conduction edge less the channel's. By our own rule, the glass's valence edge passes over one filled level for every 20 anions, which in oxides usually puts it 0.2 to 0.7 eV under the highest, and with nitrogen can put it further. Its conduction edge passes over up to as many empty levels that are spread over fewer than ten atoms.", "run_times": ["r²SCAN and HSE06 on the channel's crystal in our DFT code (8 atoms): 46 s on 16 vCPUs (Intel Xeon).", "melt, quench and vibrations of the glass with PET-MAD, 6 runs (132 atoms): 2,167 to 2,276 s each on 4 vCPUs (AMD EPYC).", "r²SCAN relaxation of the glass in our DFT code, 6 runs (132 atoms): 111 to 925 s each on 16 vCPUs (AMD EPYC, Intel Xeon).", "levels of the glass in our DFT code, once with HSE06 and twice with dielectric-dependent PBE0, 6 runs (132 atoms): 323 to 548 s each on 16 vCPUs (AMD EPYC).", "melt and quench of the insulator on the channel with PET-MAD, 10 runs (266 atoms): 1,329 to 1,703 s each on 16 vCPUs (AMD EPYC).", "r²SCAN relaxation of the stack in our DFT code, 10 runs (266 atoms): 196 to 544 s each on 16 vCPUs (AMD EPYC, Intel Xeon)."]}